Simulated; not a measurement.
{"subject": "Segregation of Cu in place of Ru to the coincidence interface of RuAl(110) with Ta-terminated WC-type TaN(0001)", "series": ["Guests in place of Ru at the coincidence interface of RuAl(110) with Ta-terminated WC-type TaN(0001), in which the guest changes", "Cu in place of Ru at the interfaces of RuAl (CsCl type), in which the other material or the faces that meet changes"], "method": "Plane-wave PAW r²SCAN, at a cutoff of 510 eV, with no spin–orbit coupling, zero-point energy or entropy. The periodic cell has 284 sites and one guest for every 1.51 nm² of the interface, 10.3 Å from its images. Its size is fixed, and its second interface, whose atoms are held, is 13.0 Å away across the RuAl. The learned potential PET-MAD proposed forms at the interface from 58 starts. r²SCAN relaxed 7 of those forms, mostly the likeliest to be lowest. The perfect crystal, in a cell of 128 sites, was searched likewise. Throughout, the perfect crystal included, the guest replaces one Ru atom. It may prefer another sort of site, which isn't compared here. A guest beside a vacancy wasn't tried, and a large one may lie lower there. Nor was it tried on the sites of the TaN or inside that, where it may lie lower. Relaxations ran to 0.015 eV/Å, looser than the program's default, on 3 k-points with a Gaussian smearing of 0.25 eV. Each energy is a single point on 18 k-points, at a smearing of 0.15 eV, with a search for lower electronic states, extrapolated to no smearing. In those the program solves a few k-points and interpolates to the rest, which isn't its default, and the search's trials take a coarser mesh. The other cells' meshes are about as dense. The other methods are such single points on r²SCAN's lowest structures, scaled to their own volume of RuAl: PBEsol (480 eV, lengths × 0.9975) and RPBE (480 eV, lengths × 1.0131). Neighbours are an element's atoms up to 1.25 times as far as its nearest. A segregation energy is a form's energy less that of the guest's lowest form in the perfect crystal, so a negative one means that the interface binds it. Whether the guest would dissolve or precipitate isn't tested.", "known_errors": "In our tests on 6 cases at interfaces, twice the area moved the lowest segregation energy by 0.04 eV on average (8% of the mean size, and at most 0.11 eV), and the change in the work of separation by 0.07 eV on average (8% of the mean size, and at most 0.18 eV). Harder searches on other potentials found a form over 0.05 eV lower, in the bulk or at the interface, in none of 20 random cases, and on the faces in 4 of 20. None of those tests had a compound wire or SiO2. ", "lab_check": "Too few measurements could be compared to pass or fail our segregation energies at interfaces. Against the only one, a loosely measured enthalpy at Al's interface with Al₂O₃, r²SCAN bound the guest too weakly, by 57% of the measured size.", "clean_interface": {"method": "r²SCAN", "surface_cells_of_wire_and_partner": [6, 10], "angle_between_their_shortest_lattice_vectors_deg": 24.7, "wire_strain_percent": 0, "partner_principal_strains_percent": [1.6, -0.5], "wire_thickness_A": 13.0, "partner_thickness_A": 11.1, "wire_atoms_in_a_full_layer": 24, "wire_atoms_added_at_the_interface": 0, "wires_outer_layers": [{"atoms": 24, "spacing_from_the_partners_first_layer_A": 2.37}], "pairs_across_the_interface": {"Al-N": {"shortest_A": 3.94}, "Al-Ta": {"shortest_A": 2.65, "within_3.49_A": {"pairs_per_nm2": 17.2, "mean_A": 2.93}}, "Ru-N": {"shortest_A": 3.7}, "Ru-Ta": {"shortest_A": 2.45, "within_3.79_A": {"pairs_per_nm2": 31.8, "mean_A": 3.04}}}, "work_of_separation_J_m2": 5.07, "work_of_parting_one_layer_within_the_wire_J_m2": 4.23, "found_by": "learned potentials' searches over translations and the number of the wire's formula units, with the lowest forms relaxed in r²SCAN. The orientation and termination were chosen, and the interface was kept sharp."}, "in_the_perfect_crystal": [{"form": "in place of Ru", "r²SCAN": {"site_without_the_guest": {"neighbours": "8 Al at a mean 2.58 Å and 6 Ru at a mean 2.98 Å", "Voronoi_volume_A3": 13.3}, "guest_to_neighbours_A": {"Al": [2.64, 2.64, 2.64, 2.64, 2.64, 2.64, 2.64, 2.64], "Ru": [2.93, 2.93, 2.93, 2.93, 2.93, 2.93]}, "guest_Voronoi_volume_A3": 13.7, "largest_move_of_the_host_A": 0.06, "guest_Bader_charge_e": -0.72}}], "at_the_interface": [{"form": "in place of Ru, 3.3 Å from the plane", "such_places_per_nm2": 1.32, "r²SCAN": {"site_without_the_guest": {"neighbours": "8 Al at a mean 2.59 Å and 6 Ru at a mean 3.01 Å", "Voronoi_volume_A3": 13.4}, "guest_to_neighbours_A": {"Al": [2.6, 2.62, 2.63, 2.64, 2.64, 2.66, 2.67, 2.71], "Ru": [2.87, 2.87, 2.91, 2.91, 3.0, 3.12]}, "guest_Voronoi_volume_A3": 13.8, "largest_move_of_the_host_A": 0.13, "guest_Bader_charge_e": -0.68, "segregation_energy_eV": 0.08}}, {"form": "in place of Ru, 3.4 Å from the plane", "such_places_per_nm2": 1.32, "r²SCAN": {"site_without_the_guest": {"neighbours": "8 Al at a mean 2.56 Å and 6 Ru at a mean 3.02 Å", "Voronoi_volume_A3": 13.1}, "guest_to_neighbours_A": {"Al": [2.47, 2.6, 2.6, 2.62, 2.63, 2.64, 2.66, 2.67], "Ru": [2.77, 2.84, 2.86, 2.98, 3.17, 3.22]}, "guest_Voronoi_volume_A3": 13.4, "largest_move_of_the_host_A": 0.11, "guest_Bader_charge_e": -0.83, "segregation_energy_eV": 0.12}}, {"form": "in place of Ru, 3.3 Å from the plane", "such_places_per_nm2": 1.32, "r²SCAN": {"site_without_the_guest": {"neighbours": "8 Al at a mean 2.59 Å and 6 Ru at a mean 3.02 Å", "Voronoi_volume_A3": 13.4}, "guest_to_neighbours_A": {"Al": [2.61, 2.62, 2.63, 2.64, 2.65, 2.67, 2.68, 2.69], "Ru": [2.86, 2.87, 2.92, 2.93, 3.0, 3.15]}, "guest_Voronoi_volume_A3": 13.9, "largest_move_of_the_host_A": 0.12, "guest_Bader_charge_e": -0.69, "segregation_energy_eV": 0.15}}, {"form": "in place of Ru, 3.4 Å from the plane", "such_places_per_nm2": 1.32, "r²SCAN": {"site_without_the_guest": {"neighbours": "8 Al at a mean 2.56 Å and 6 Ru at a mean 3.04 Å", "Voronoi_volume_A3": 13.1}, "guest_to_neighbours_A": {"Al": [2.44, 2.57, 2.62, 2.63, 2.63, 2.63, 2.65, 2.65], "Ru": [2.77, 2.84, 2.85, 2.98, 3.26, 3.27]}, "guest_Voronoi_volume_A3": 13.4, "largest_move_of_the_host_A": 0.11, "guest_Bader_charge_e": -0.91, "segregation_energy_eV": 0.25}}, {"form": "in place of Ru, 3.3 Å from the plane", "such_places_per_nm2": 1.32, "r²SCAN": {"site_without_the_guest": {"neighbours": "8 Al at a mean 2.56 Å and 6 Ru at a mean 3.03 Å", "Voronoi_volume_A3": 13.1}, "guest_to_neighbours_A": {"Al": [2.46, 2.59, 2.61, 2.61, 2.62, 2.64, 2.65, 2.67], "Ru": [2.82, 2.88, 2.91, 2.99, 3.13, 3.18]}, "guest_Voronoi_volume_A3": 13.5, "largest_move_of_the_host_A": 0.09, "guest_Bader_charge_e": -0.86, "segregation_energy_eV": 0.39}}, {"form": "in place of Ru, 3.3 Å from the plane (the tightest site)", "such_places_per_nm2": 1.32, "r²SCAN": {"site_without_the_guest": {"neighbours": "8 Al at a mean 2.55 Å and 6 Ru at a mean 3.03 Å", "Voronoi_volume_A3": 13.0}, "guest_to_neighbours_A": {"Al": [2.46, 2.58, 2.59, 2.59, 2.62, 2.64, 2.66, 2.66], "Ru": [2.82, 2.88, 2.89, 2.98, 3.16, 3.17]}, "guest_Voronoi_volume_A3": 13.4, "largest_move_of_the_host_A": 0.08, "guest_Bader_charge_e": -0.92, "segregation_energy_eV": 0.44}}, {"form": "in place of Ru, 1.1 Å from the plane (the roomiest site)", "such_places_per_nm2": 1.32, "r²SCAN": {"site_without_the_guest": {"neighbours": "2 Ta at a mean 2.75 Å, 6 Al at a mean 2.64 Å and 4 Ru at a mean 3.07 Å", "Voronoi_volume_A3": 14.8}, "guest_to_neighbours_A": {"Al": [2.51, 2.57, 2.58, 2.61, 2.62, 2.68], "Ta": [2.63, 3.26], "Ru": [2.78, 2.79, 3.01, 3.33]}, "guest_Voronoi_volume_A3": 14.6, "largest_move_of_the_host_A": 0.12, "guest_Bader_charge_e": -0.83, "segregation_energy_eV": 0.83}}], "lowest_form": {"segregation_energy_eV": {"r²SCAN": 0.08, "PBEsol": 0.03, "RPBE": 0.05}, "agreement": "In r²SCAN the guest prefers the bulk. In PBEsol and RPBE the value is within 0.05 eV of zero. They span 0.05 eV, or 62% of the largest."}, "cohesion": {"method": "The cell is parted between its two materials by 13 Å of vacuum, with a dipole correction, and relaxed. The change in the work of separation is the guest's energy on the faces less that in its lowest form at the interface (Rice and Wang's measure), so a positive one strengthens it and a negative one embrittles it. This is ideal brittle parting, with no plasticity, and it matters only as far as the guest gathers there. r²SCAN relaxed 2 of the potential's forms on the faces. The two materials stay joined at the cell's second interface.", "lab_check": "This sort missed its lab check, of the sign of a guest's effect on adhesion. With the guest in the lowest form that counted on either face, r²SCAN (in some cases r²SCAN+rVV10) had the right sign in 12 of 13 cases where it lowers a measured adhesion, and in 6 of 11 where it raises one (3 of 11 before we found values on oxides' faces unsound, and stopped counting them). With the guest kept on the wire's face those were 9 of 13 and 9 of 11. Most of the measurements are loose, and a bare face can be far more reactive than a real one.", "doubts": ["Some of these results are doubtful; see the notes after them."], "with_the_guest_on_the_face_of_the_wire": {"form": "in place of Ru, in the outermost plane of the face of RuAl", "r²SCAN": {"site_without_the_guest": {"neighbours": "6 Al at a mean 2.58 Å and 4 Ru at a mean 2.98 Å"}, "guest_to_neighbours_A": {"Al": [2.56, 2.57, 2.62, 2.62, 2.63, 2.64], "Ru": [2.88, 2.9, 2.91, 2.91]}, "largest_move_of_the_host_A": 0.07, "guest_Bader_charge_e": -0.68, "change_in_work_function_eV": -0.02, "segregation_energy_eV": -0.53}, "change_in_work_of_separation_eV_per_guest": {"r²SCAN": -0.61, "PBEsol": -0.67, "RPBE": -0.61}, "at_this_coverage": {"r²SCAN": {"J_m2": -0.06, "percent_of_the_clean_work": -1.3}}, "agreement": "The methods agree on the sign. In r²SCAN, PBEsol and RPBE it lowers the work of this parting, which may not be the easiest. They span 0.06 eV, or 9% of the largest."}, "with_the_guest_on_the_face_of_the_other_material": "No form there counted, so there's no value, though that parting may be the easier one.", "notes_on_the_results": {"doubts": ["In r²SCAN, on the faces, the program questioned a state or an energy (lower_state_not_reached).", "In r²SCAN, on the faces, the cell without the guest is magnetic, which may be an artefact.", "The clean RuAl parts more easily within itself, so this isn't where the joint would break, and its own atoms may also gain by staying on the other face."]}}, "structure": {"about": "The lowest form at the interface, relaxed in r²SCAN, in Å, from the guest outwards. The interface is normal to z.", "cell": [[5.965, 8.436, 0.0], [-11.931, 8.436, 0.0], [0.605, -0.431, 24.019]], "atoms": "Cu 0.00 0.00 0.00; Al -1.55 0.03 2.09; Al -1.58 2.10 0.05; Al -1.54 -2.12 0.07; Al 1.50 2.17 0.08; Al 1.50 -0.02 -2.18; Al -1.57 -0.02 -2.15; Al 1.55 -2.18 -0.02; Al 1.63 0.15 2.16; Ru 2.87 0.00 0.01; Ru -0.03 2.04 -2.02; Ru -0.04 -2.08 -2.03; Ru 0.16 -1.92 2.18; Ru -3.00 -0.03 0.05; Ru 0.03 2.09 2.32; Ru 2.94 2.10 -2.06; Ru -0.07 4.18 0.07; Ru -0.04 -4.20 -0.01; Ru -0.03 -0.02 -4.21; Ru 2.96 -2.13 -2.10; Ru -3.03 2.06 -2.10; Ru -3.02 -2.13 -2.06; Ru -2.94 -2.13 2.34; Ru 3.02 -2.12 2.30; Ru -3.30 1.99 2.22; Ru 3.18 2.22 2.23; Ta -0.16 0.53 4.52; Al -1.39 -4.08 2.09; Al 1.48 -4.19 1.85; Al -1.66 4.01 2.09; Al 4.46 0.01 1.84; Al 1.44 -2.13 -4.15; Al 1.46 2.09 -4.17; Al 1.44 4.19 -2.08; Al -1.53 2.08 -4.18; Al 4.43 -0.02 -2.13; Al 4.44 -2.11 0.00; Al -1.53 4.16 -2.13; Al -1.52 -2.13 -4.17; Al 1.48 4.24 2.05; Al 1.46 -4.23 -2.13; Al 4.49 2.10 -0.03; Al -1.53 -4.23 -2.12; Al -4.52 -0.04 -2.14; Al -4.52 -2.17 0.06; Al -4.59 2.06 -0.05; Al -4.61 -0.22 2.09; Ta -0.53 -2.43 4.51; Ru -3.04 4.16 -0.02; Ru 2.97 4.22 0.04; Ta 2.18 -1.20 4.53; Ru 2.96 -0.03 -4.25; Ru 3.00 -4.27 -0.05; Ru -3.03 -0.02 -4.26; Ta -2.83 -0.63 4.53; Ta 2.44 1.80 4.53; Ta -2.43 2.33 4.52; Ta 0.15 3.58 4.51; Ru -0.04 4.19 -4.23; Ru 5.96 -0.03 -0.05; Ru -0.04 -4.25 -4.22; Ru -6.00 -0.08 -0.01; N 0.52 -1.00 5.99; N -1.81 0.74 6.00; Ta 1.94 -4.08 4.47; N 0.81 1.98 5.99; Al 4.43 2.09 -4.15; Al -4.60 4.15 1.82; Al -1.46 -0.02 -6.30; Al -1.60 6.27 -0.04; Al 4.44 -4.25 2.06; Al 4.43 -2.16 -4.22; Al 1.46 -6.33 0.00; Al 1.46 0.00 -6.33; Al -4.52 -2.14 -4.18; Al -4.52 4.17 -2.16; Al 4.43 -4.26 -2.20; Al -4.52 2.07 -4.25; Ru -0.32 6.19 2.24; Ta -3.14 -3.68 4.52; Ru -0.05 6.28 -2.10; Ru 0.01 -2.14 -6.28; Ru 2.95 4.20 -4.21; Ru 5.95 2.09 -2.10; Ta 4.92 0.15 4.46; Ru -0.03 2.11 -6.30; Ru 5.92 -2.15 -2.12; Ru 5.91 -2.10 2.29; Ru 2.92 -4.27 -4.25; Ru -3.02 4.18 -4.27; Ru -6.02 2.06 -2.14; Ru 0.05 -6.32 2.30; N -2.16 -2.24 5.99; N 3.22 0.28 5.97; Ru -6.13 1.99 2.30; Ta -5.10 1.09 4.53; Ta 4.64 -2.76 4.49; Ta -0.80 -5.41 4.52; N 0.24 -3.94 5.97; N 2.93 -2.66 5.97; N -1.49 3.72 6.02; Ru 5.86 -4.26 -0.06; Ru 2.88 -2.15 -6.30; Ru 2.99 2.08 -6.28; Ru 5.90 -0.05 -4.25; Ru -3.03 6.27 -2.14; Ta -2.12 5.30 4.53; Ta -5.41 -1.88 4.52; Ru -3.02 -2.11 -6.30; Ru 2.94 -6.37 -2.12; Ru -2.99 2.09 -6.37; Ru -3.15 6.21 2.30; Ru 2.93 -6.33 2.30; Ru -6.01 -0.04 -4.28; Ta -0.14 0.57 7.41; N -4.48 -0.50 6.02; N 3.50 3.22 5.99; N -4.16 2.45 5.97; Al 7.42 -0.03 2.05; Al 7.39 -2.17 -0.01; Ta -4.85 4.01 4.46; Al 1.51 4.20 -6.29; Al 7.41 -0.04 -2.19; Al -1.53 6.28 -4.25; Al 4.42 -0.08 -6.36; Al -1.52 -4.22 -6.33; Al -7.51 2.02 -0.01; Al 1.45 -6.38 -4.22; Al -7.57 -0.07 1.83; Ta -0.45 -2.39 7.41; Al 1.43 -4.30 -6.35; Al -7.50 -0.05 -2.15; Al -1.50 4.22 -6.40; Ta 2.24 -1.11 7.40; Al -4.49 0.00 -6.41; N 1.17 4.96 6.00; Ta -2.81 -0.67 7.41; Ta 2.53 1.83 7.41; Ta -2.50 2.30 7.40; Ta 0.17 3.55 7.41; N 5.64 -1.38 5.95; Ta 1.66 -6.98 4.49; Ru -6.00 4.16 -4.28; Ta 4.40 -5.73 4.49; N 5.91 1.56 5.96; Al -1.49 -2.11 -8.17; Al 1.49 2.11 -8.17; N 2.66 -5.60 5.95; Ru 0.06 -0.01 -8.64; Ta 1.94 -4.06 7.38; Ta 7.38 -1.51 4.49; Al 1.45 -2.15 -8.41; Al 4.37 -4.28 -6.32; Al -1.39 2.22 -8.41; Al -4.51 6.27 -4.24; Ta -3.13 -3.64 7.41; Ru 8.84 -0.04 -0.06; Ru 5.86 2.07 -6.29; Al -7.50 2.06 -4.24; Ta 4.93 0.16 7.38; Al -4.52 4.14 -6.42; N 0.55 -0.98 8.85; N -3.87 5.41 5.96; Ru 5.92 -2.20 -6.35; Ru -0.01 6.31 -6.36; Ru -2.77 0.08 -8.55; Ta -7.83 -0.21 4.46; N -1.17 6.67 5.97; Ru -6.03 2.05 -6.40; N -1.83 0.73 8.85; N 5.35 -4.31 5.95; Ta -5.19 1.04 7.40; N 0.85 1.98 8.85; Ru 2.93 -0.01 -8.64; Ta -0.75 -5.33 7.40; Ta 4.64 -2.78 7.38; N -6.85 1.20 5.96; Ta -2.20 5.26 7.40; N -2.13 -2.24 8.85; Ta -5.49 -1.92 7.40; N 3.24 0.30 8.85; Ru -3.05 6.27 -6.40; Ru 2.94 -6.42 -6.35; Al 4.35 -2.20 -8.19; Ru 0.22 4.29 -8.55; Ru -0.05 -4.23 -8.64; N 0.26 -3.92 8.85; N 2.95 -2.65 8.84; Al -4.38 -2.00 -8.41; Al 7.35 -0.06 -6.32; Ta -4.89 4.00 7.37; N -1.52 3.69 8.84; Al 4.43 2.07 -8.41; Al -4.49 2.08 -8.39; Al -7.51 -0.08 -6.42; Ru -3.02 8.38 -4.27; N -4.51 -0.52 8.84; Ru -2.93 -4.22 -8.64; N 3.53 3.24 8.85; N -4.20 2.44 8.83; Ru -2.95 4.17 -8.69; Ru 2.82 -4.34 -8.66; N 1.15 4.95 8.85; N 8.34 -0.09 5.95; Ta 4.35 -5.71 7.38; Ta 1.66 -6.99 7.38; Ta -0.15 0.58 10.30; Ru 5.80 -0.12 -8.66; Al 1.37 -6.42 -8.19; Ta 7.33 -1.49 7.38; Ru -5.93 -0.05 -8.69; N 5.64 -1.37 8.82; Ta -0.45 -2.38 10.31; Ta 2.25 -1.10 10.29; Al -1.50 6.30 -8.39; Ta -2.83 -0.69 10.29; N 5.93 1.57 8.83; N 2.65 -5.58 8.82; Ta 2.54 1.84 10.31; Ta -7.87 -0.22 7.37; Ta -2.52 2.28 10.28; Ta 0.15 3.53 10.29; Ta -0.81 0.92 -10.85; Ta 1.66 -0.65 -10.84; Ta -1.05 -1.96 -10.80; N -3.90 5.39 8.82; N -1.22 6.66 8.83; N 5.35 -4.30 8.82; Ta 1.93 2.26 -10.80; Ta 1.96 -4.04 10.28; N -6.88 1.18 8.82; Ta -3.13 -3.64 10.29; Ru -6.28 4.06 -8.60; Ta 4.94 0.18 10.28; Al -4.63 6.10 -8.46; Ta -3.54 -0.29 -10.85; Ta 1.41 -3.62 -10.85; Al -7.61 1.88 -8.46; Ta -0.56 3.92 -10.85; Ta -5.19 1.03 10.27; Ta -0.74 -5.32 10.29; Ta -3.15 2.67 -10.85; Ta 4.65 -2.76 10.28; Ta 4.39 0.60 -10.85; Ta -2.21 5.25 10.27; N 0.54 -0.97 11.72; Ta 4.08 -2.31 -10.83; Ta -5.51 -1.94 10.28; N -1.87 0.69 11.70; N 0.83 1.97 11.73; Ta -1.33 -4.87 -10.84; Ta -3.79 -3.30 -10.85; Ta -4.89 4.00 10.25; N 8.33 -0.09 8.82; N -2.15 -2.25 11.73; N 3.25 0.30 11.72; N 2.96 -2.63 11.71; N -1.57 3.68 11.69; N 0.27 -3.92 11.72; Ru -3.30 8.28 -8.60; Ta -5.83 1.51 -10.86; Ta 4.36 -5.70 10.25; Ta 1.67 -6.98 10.28; Ta -6.13 -1.55 -10.85; N -4.56 -0.53 11.69; Ta -2.85 5.73 -10.86; N -4.20 2.45 11.67; N 3.53 3.24 11.72; Ta 3.84 -5.23 -10.89; Ta 1.10 -6.53 -10.83; Ta 7.34 -1.49 10.25; N 1.11 4.91 11.70; Ta 6.82 -1.01 -10.89; Ta -7.87 -0.22 10.26; Ta -5.42 4.47 -10.88; N 5.67 -1.34 11.69; N 2.69 -5.56 11.69; N 5.95 1.59 11.71; N -3.88 5.42 11.64; N -1.22 6.66 11.67; N 5.38 -4.29 11.69; N -6.87 1.20 11.64; Ta -8.41 0.25 -10.88; N 8.37 -0.07 11.69"}, "run_times": ["relaxations with the learned potential PET-MAD, which propose the guest's sites, 3 runs (128 to 284 atoms): 42 to 346 s each on 16 vCPUs (AMD EPYC).", "r²SCAN relaxation, 2 runs (128 atoms): 128 to 170 s each on 8 vCPUs (AMD EPYC).", "r²SCAN single point, with a search for lower electronic states, in the DFT code, 3 runs (128 to 284 atoms): 37 to 447 s each on one H200.", "r²SCAN single point, with a search for lower electronic states, in the DFT code (128 atoms): 369 s on 16 vCPUs (Intel Xeon).", "PBEsol stresses of the perfect crystal, for its lattice, in the DFT code (2 atoms): 5 s on 16 vCPUs (AMD EPYC).", "PBEsol single point, with a search for lower electronic states, in the DFT code (128 atoms): 117 s on 16 vCPUs (Intel Xeon).", "PBEsol single point, with a search for lower electronic states, in the DFT code, 3 runs (128 to 284 atoms): 22 to 65 s each on one H200.", "RPBE stresses of the perfect crystal, for its lattice, in the DFT code (2 atoms): 5 s on 16 vCPUs (AMD EPYC).", "RPBE single point, with a search for lower electronic states, in the DFT code (128 atoms): 131 s on 16 vCPUs (AMD EPYC).", "RPBE single point, with a search for lower electronic states, in the DFT code, 3 runs (128 to 284 atoms): 24 to 106 s each on one H100.", "r²SCAN relaxation, 2 runs (284 atoms): 19 to 44 s each on one H200.", "r²SCAN relaxation, 8 runs (284 atoms): 574 to 1,393 s each on 16 vCPUs (AMD EPYC, Intel Xeon, Intel Xeon 6975P-C, Intel Xeon Platinum 8488C).", "r²SCAN single point, with a search for lower electronic states, in the DFT code, 7 runs (284 atoms): 1,330 to 3,889 s each on 32 vCPUs (AMD EPYC, Intel Xeon).", "PBEsol single point, with a search for lower electronic states, in the DFT code (284 atoms): 758 s on 32 vCPUs (AMD EPYC).", "RPBE single point, with a search for lower electronic states, in the DFT code (284 atoms): 917 s on 32 vCPUs (AMD EPYC).", "RPBE single point, with a search for lower electronic states, in the DFT code, 2 runs (284 atoms): 50 to 96 s each on one H200.", "r²SCAN relaxation, 3 runs (284 atoms): 486 to 691 s each on 32 vCPUs (AMD EPYC).", "r²SCAN single point, with a search for lower electronic states, in the DFT code, 2 runs (284 atoms): 226 to 836 s each on one H100.", "PBEsol single point, with a search for lower electronic states, in the DFT code, 2 runs (284 atoms): 66 to 68 s each on one H100."]}